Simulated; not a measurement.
{"formula": "TbNbO4", "space_group": "C2/c", "property": "orbital make-up of the electronic states", "method": {"name": "r²SCAN, with Löwdin's projections of the states", "program": "our DFT code", "known_error": "In our tests on 61 crystals, our DFT code and VASP agreed within 0.05 eV on a centre and 1 point on a share nine times in ten, but another choice of orbitals often changes a share by 10 to 60% of itself, and typically moves a centre by 0.1 eV, or by 0.3 for an early metal's d and 0.7 for a metal's p."}, "notes": ["Our DFT code projects the states on free atoms' orbitals, made orthogonal by Löwdin's method, and our own script averages over energy, so counts and shares are approximate.", "A shell's centre is the mean energy of the middle 80% of its filled states, over all its element's atoms, and its marks are the means around their 10% and 90% points. Its count includes its share of the bonds, so a formally empty shell has one too.", "What a shell has below the lowest energy that is counted, as in the 2s bands of N, O and F, is left out, so its count can be short.", "Energies are from the valence-band top, and states are counted down to −12 eV. A shell may have gaps between its marks, so its centre is a mean and needn't be a level. Weight in a distant band can pull a mark far out, and the centre too.", "The shares of the highest filled and the lowest empty state are means over any states that are degenerate with them. Those within 0.3 eV can differ, since a flatter band nearby can outweigh that state.", "The rest of the states lies in shells that aren't named, such as most elements' outer s, or in no orbital, as between the atoms. Most metals' empty p shells aren't projected on, so their neighbours' counts and shares take in part of that weight.", "The d shell of Tb is wide enough to take in part of the neighbours' states, so its weight in the filled states can be too high.", "The remaining notes are on the crystal's structure and ground state.", "Tb is calculated as trivalent, with its 4f electrons held in the core, so their moment and levels are left out. Its PAW file is pslibrary's, regenerated with an added f projector that was set by agreement with VASP.", "Tb's filled 4f level can really lie above the anions' bands, and narrow the gap greatly.", "The gap in r²SCAN is usually too narrow, unless a real 4f level lies inside it."], "values": {"filled_shells": {"Tb 5d": {"electrons_per_atom": 1.1, "centre_eV": -2.88, "lower_mark_eV": -4.3, "upper_mark_eV": -1.1}, "Nb 4d": {"electrons_per_atom": 2.6, "centre_eV": -3.4, "lower_mark_eV": -4.4, "upper_mark_eV": -1.8}, "O 2p": {"electrons_per_atom": 4.8, "centre_eV": -2.1, "lower_mark_eV": -4.0, "upper_mark_eV": -0.5}}, "shares_within_0.3_eV_of_the_valence_band_top_percent": {"O 2p": 96, "Tb 5d": 1, "Nb 4d": 1, "the rest": 2}, "shares_within_0.3_eV_of_the_conduction_band_bottom_percent": {"Nb 4d": 70, "O 2p": 16, "Tb 5d": 10, "the rest": 4}, "shares_of_the_highest_filled_state_percent": {"O 2p": 98, "Tb 5d": 1, "the rest": 2}, "shares_of_the_lowest_empty_state_percent": {"Nb 4d": 72, "O 2p": 13, "Tb 5d": 13, "the rest": 2}}, "structure": {"cell": {"a": 7.106, "b": 11.018, "c": 5.104, "beta": 131.81}, "sites": [["Tb", "4e", 0, 0.1284, 0.25], ["Nb", "4e", 0, 0.6081, 0.25], ["O", "8f", 0.1593, 0.2898, 0.6612], ["O", "8f", 0.2466, 0.4675, 0.1997]], "relaxed_in": "r²SCAN", "starting_structure": "a calculated one from the Materials Project"}, "ground_state": {"method": "r²SCAN", "program": "our DFT code", "energy_above_hull_meV_per_atom": 0, "magnetic_order_without_4f_moments": "none"}, "run_times": {"this_property": ["Our DFT code, r²SCAN single point with density of states (12 atoms, 6×6×6 k-mesh, 12×12×12 k-mesh for the density of states): 26 s on 16 vCPUs (AMD EPYC)."]}}